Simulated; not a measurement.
{"formula": "Hg2GeO4", "space_group": "Fddd", "property": "Bader charges", "method": {"name": "r²SCAN, with Bader's analysis of the density", "program": "our DFT code", "known_error": "In our tests on over 100 crystals, our DFT code's and VASP's mean charges of an element differed by 0.01 e in the median, and by about 0.3 e at most, in perchlorates, where our DFT code's match a calculation with all the electrons."}, "notes": ["A Bader charge is not an oxidation state: in a salt it's usually smaller, and in an alloy it also counts how the atoms share the space.", "Our own script averages the atoms' charges, and gives any maximum of the density on a bond between two like atoms of a non-metal or metalloid to those atoms.", "The values leave out spin–orbit coupling.", "The remaining notes are on the crystal's structure and ground state.", "The gap in r²SCAN is typically 20 to 30% too narrow, by our tests."], "values": {"mean_charges_e": {"Hg": 1.1, "Ge": 2.44, "O": -1.16}, "mean_basin_volumes_Å3": {"Hg": 20.0, "Ge": 8.0, "O": 13.9}}, "structure": {"origin_choice": 2, "cell": {"a": 6.686, "b": 10.81, "c": 11.49}, "sites": [["Hg", "16f", 0.125, 0.4481, 0.125], ["Ge", "8a", 0.125, 0.125, 0.125], ["O", "32h", 0.0191, 0.272, 0.4589]], "relaxed_in": "r²SCAN", "starting_structure": "a measured one from the Crystallography Open Database"}, "ground_state": {"method": "r²SCAN", "program": "our DFT code", "energy_above_hull_meV_per_atom": 2, "magnetic_order": "none"}, "run_times": {"this_property": ["Our DFT code, r²SCAN single point with Bader charges (14 atoms, 6×6×6 k-mesh): 28 s on 4 vCPUs (AMD EPYC)."]}}